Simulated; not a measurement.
{"formula": "Cr3(P2O7)2", "space_group": "P-1", "property": "refractive index and optical absorption", "method": {"name": "r²SCAN+U by independent particles, moved to HSE06's gap, without excitons, local fields, phonons or spin–orbit coupling", "program": "dft", "known_error": "We have no test on magnets, and in our tests on 54 other crystals with direct gaps over 1.2 eV, it missed the refractive index measured below the gap by 3% on average."}, "notes": ["In a magnet one shift for all transitions is crude, and those within an ion's own shell, which colour many such crystals, are missing.", "The onsets share the error of HSE06's gap. In our tests on 44 magnetic insulators of 3d metals, HSE06 missed the measured gap, mostly an edge of absorption, by 0.7 eV on average, and was usually too wide.", "Coordinates of k are in the reciprocal axes of the conventional cell.", "The remaining notes are on the crystal's structure and ground state.", "In our tests on oxides, the gap in r²SCAN with a U missed measured ones by 0.5 eV on average, and was about as often too wide as too narrow.", "r²SCAN+U can choose the wrong magnetic order, or give one to a crystal that really has none."], "caution": "The crystal's structure or ground state is in some doubt; see the notes after the results.", "values": {"refractive_index_at_long_wavelengths": 1.75, "electronic_permittivity": 3.07, "refractive_index_at_589_nm": 1.78, "refractive_index_at_589_nm_by_polarisation": {"at 35° from c": 1.77, "at 46° from a": 1.77, "at 34° from b": 1.8}, "birefringence_at_long_wavelengths": 0.027, "birefringence_at_589_nm": 0.032, "abbe_number": 39, "onset_of_direct_absorption_at_1_per_μm_eV": 3.7, "onset_above_band_gap_eV": 1.06, "onset_of_direct_absorption_at_10_per_μm_eV": 6.08, "direct_absorption_at_589_nm_per_μm": 0, "efficiency_of_an_ideal_solar_cell_0.5_μm_thick_by_direct_absorption_percent": 0.6}, "structure": {"cell": {"a": 4.726, "b": 7.894, "c": 12.695, "alpha": 89.66, "beta": 89.63, "gamma": 87.74}, "sites": [["Cr", "1a", 0, 0, 0], ["Cr", "1h", 0.5, 0.5, 0.5], ["Cr", "2i", 0.2126, 0.9897, 0.7633], ["Cr", "2i", 0.2663, 0.4911, 0.7306], ["P", "2i", 0.001, 0.7535, 0.5615], ["P", "2i", 0.2601, 0.2625, 0.1563], ["P", "2i", 0.2677, 0.7947, 0.3489], ["P", "2i", 0.474, 0.2506, 0.9373], ["O", "2i", 0.018, 0.7986, 0.2738], ["O", "2i", 0.0234, 0.876, 0.6501], ["O", "2i", 0.0899, 0.4001, 0.2086], ["O", "2i", 0.0942, 0.0965, 0.1399], ["O", "2i", 0.1503, 0.8412, 0.464], ["O", "2i", 0.1795, 0.5877, 0.5838], ["O", "2i", 0.2257, 0.7962, 0.0329], ["O", "2i", 0.2962, 0.2915, 0.4656], ["O", "2i", 0.3118, 0.0872, 0.9083], ["O", "2i", 0.3135, 0.3249, 0.0384], ["O", "2i", 0.395, 0.6112, 0.3624], ["O", "2i", 0.4415, 0.3824, 0.8543], ["O", "2i", 0.4558, 0.7801, 0.7925], ["O", "2i", 0.4882, 0.9192, 0.3224]], "relaxed_in": "r²SCAN+U (U = 1 eV on Cr)", "starting_structure": "a calculated one from the Materials Project"}, "ground_state": {"method": "r²SCAN+U", "program": "dft", "energy_above_hull_meV_per_atom": 6, "magnetic_order": "ferrimagnetic", "kind_of_order_is_decided_in_this_method": false}, "notes_on_the_results": {"notes": ["Every transition is moved up by 1.39 eV, which makes the least direct gap 3.39 eV, as in HSE06. The band gap in HSE06 is 2.64 eV, and without a phonon or the flip of a spin nothing is absorbed between the two.", "The transition across r²SCAN+U's least direct gap, at the zone-boundary point k = (0.5, 0.5, 0.5), is forbidden or nearly so: its Kane energy 2|p|²/m is under 0.01 eV. No transition at that point up to 3.0 eV higher has a mean Kane energy of 1 eV.", "Direct absorption that is under 1 per μm, but can still matter in a thick piece, begins at the least direct gap of 3.39 eV.", "Some polarisation reaches 1 per μm at 3.47 eV, and each has done so by 3.90 eV. But they don't all reach it at once until 4.42 eV.", "Up to 10 eV, the mean ε₂, smoothed, has peaks of 0.25 at 3.9 eV and 2.0 at 7.2 eV.", "Sunlight (AM1.5G) offers 4.6 mA/cm² above the band gap of 2.64 eV, of which a film 500 nm thick on a mirror, with no reflection at its front, absorbs 0.3 by direct transitions. With only the radiative loss of a perfect absorber with that gap, a film's efficiency would be 0.6%.", "The remaining notes are on the crystal's structure and ground state.", "The magnetic order is undecided, since the lowest states are too close to rank with confidence.", "The gap depends on the order: in r²SCAN+U and on the same k-points, another state, with opposed spins and no net moment, has a gap that is 0.09 eV wider."]}, "run_times": {"this_property": ["HSE06 single point with band energies (42 atoms, 18 k-points, bands at 7 k-points, spin-polarised): 3.5 min on 16 vCPUs (AMD EPYC).", "r²SCAN+U single point with independent-particle optics, 2 runs (42 atoms, 96 k-points, spin-polarised): 2.2 min (1 k-point for the optics, 87 empty bands) and 39 min (140 empty bands) on 16 vCPUs (AMD EPYC).", "Together these used 12 vCPU-hours."]}}